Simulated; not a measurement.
{"formula": "C3H6LiO7P", "space_group": "P-1", "property": "band gap", "method": {"name": "HSE06, without phonons or spin–orbit coupling, but for the values that name the coupling", "program": "dft"}, "notes": ["Coordinates of k are in the reciprocal axes of the conventional cell."], "structure": {"cell": {"a": 5.178, "b": 5.524, "c": 11.617, "alpha": 95.1, "beta": 90.42, "gamma": 94.99}, "sites": [["Li", "2i", 0.0142, 0.1772, 0.4304], ["H", "2i", 0.0054, 0.9025, 0.8929], ["H", "2i", 0.2663, 0.0656, 0.2077], ["H", "2i", 0.2588, 0.7154, 0.74], ["H", "2i", 0.4028, 0.071, 0.6802], ["H", "2i", 0.4428, 0.6988, 0.6339], ["H", "2i", 0.493, 0.2937, 0.0078], ["C", "2i", -0.0026, 0.2464, 0.8332], ["C", "2i", 0.0946, 0.9847, 0.1606], ["C", "2i", 0.228, 0.358, 0.9009], ["P", "2i", 0.2662, 0.6612, 0.3514], ["O", "2i", 0.103, 0.588, 0.2308], ["O", "2i", 0.1412, 0.8593, 0.4205], ["O", "2i", 0.2778, 0.4206, 0.4], ["O", "2i", 0.292, 0.5796, 0.9042], ["O", "2i", 0.298, 0.7871, 0.6679], ["O", "2i", 0.3496, 0.2056, 0.9563], ["O", "2i", 0.4544, 0.2511, 0.6873]], "relaxed_in": "r²SCAN+rVV10", "starting_structure": "a measured one from the Crystallography Open Database"}, "values": {"band_gap_eV": 4.71, "gap_type": "indirect", "valence_top_at": "zone-boundary point k = (0.5, −0.5, 0.5)", "conduction_bottom_at": "zone-boundary point k = (0.5, 0, 0)", "least_direct_gap_eV": 4.77, "least_direct_gap_at": "zone-boundary point k = (0.5, 0, −0.5)", "band_gap_with_spin_orbit_eV": 4.71}, "ground_state": {"method": "r²SCAN+rVV10", "program": "dft", "energy_above_hull_meV_per_atom": 126, "band_gap_eV": 3.69, "magnetic_order": "none"}, "notes_on_the_results": {"notes": ["Spin–orbit coupling doesn't change the gap in r²SCAN on this structure, and so is taken not to change HSE06's."], "on_the_method": {"known_error": "In our tests on crystals other than halides to which it gave 4 to 6 eV, HSE06 missed 14 measured band gaps by 0.4 eV on average, nearly always too narrow, and 28 edges of absorption by as much, either way."}}, "run_times": {"this_property": ["HSE06 single point with band energies (36 atoms, 18 k-points, bands at 7 k-points): 29 s on 16 vCPUs (AMD EPYC).", "r²SCAN single point, 2 runs (36 atoms): 8 s (32 k-points) and 13 s (140 k-points) on 16 vCPUs (AMD EPYC).", "r²SCAN single point with band energies, 3 runs (36 atoms, 32 k-points): from 8 s (bands at 15 k-points) to 17 s (bands at 135 k-points) on 16 vCPUs (AMD EPYC), summing to 38 s.", "r²SCAN+SOC single point with band energies (36 atoms, 32 k-points, with a search for the band edges over many further k-points): 19 s on 16 vCPUs (AMD EPYC).", "Together these used 29 vCPU-minutes.", "Of these, the runs added for a study of the band edges with spin–orbit coupling (methods run: r²SCAN, r²SCAN+SOC) used 21 vCPU-minutes.", "A calculation may also rest on runs that weren't added for it."]}}